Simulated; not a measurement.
{"formula": "Ba2MgAsP", "space_group": "Cmc2_1", "property": "Seebeck coefficient against doping and temperature", "of": {"carriers": "holes"}, "method": {"name": "Boltzmann equation at a constant relaxation time, on HSE06's bands with spin–orbit coupling, as our own script fitted them to its levels and r²SCAN's", "program": "The DFT code and BoltzTraP2 26.3.1", "known_error": "In our only tests with gaps over 1 eV in r²SCAN, on three oxides and TiCoSb, whose gaps reach 2.2 eV, it fell short of all 14 measured coefficients, typically by a third. Our checks add no k-points between the lines that a note describes, so a value can occasionally be off by several times what they show, above all where many bands cross near an edge, as in a supercell."}, "notes": ["Each mass is that of one parabolic band with as many holes and the same conductivity or Seebeck coefficient.", "The values without an axis are for grains of all orientations side by side.", "While one sign of carrier conducts, the coefficient depends on how the relaxation time changes with energy, and not on its length. The second set of values has scattering in proportion to the density of states, which in doped crystals missed measurements by more, nearly always falling short, and sometimes had the wrong sign.", "Doping only moves the Fermi level in the static crystal's bands, which is crude at 10²¹ per cm³. Phonon drag and polarons are left out, and whether the crystal can be so doped or so heated isn't calculated.", "The remaining notes are on the crystal's structure and ground state.", "The gap in r²SCAN+rVV10 is typically 20 to 30% too narrow, by our tests."], "values": {"net_doping_per_cm3": [1e+18, 1e+19, 1e+20, 1e+21], "seebeck_coefficient_microvolt_per_K": {"300 K": [463, 272, 128, 58], "600 K": [608, 413, 235, 98], "900 K": [686, 489, 298, 130]}, "seebeck_coefficient_with_scattering_by_density_of_states_microvolt_per_K": {"300 K": [386, 195, 43, 21], "600 K": [497, 301, 123, 30], "900 K": [574, 377, 188, 49]}, "seebeck_coefficient_by_axis_microvolt_per_K": {"a": {"300 K": [456, 265, 121, 57], "600 K": [601, 405, 229, 101], "900 K": [684, 486, 296, 135]}, "b": {"300 K": [465, 273, 125, 51], "600 K": [601, 405, 226, 91], "900 K": [677, 479, 288, 123]}, "c": {"300 K": [482, 291, 150, 65], "600 K": [637, 441, 259, 97], "900 K": [702, 504, 310, 127]}}, "conductivity_over_relaxation_time_1e18_per_ohm_m_s": {"300 K": [0.037, 0.36, 3.0, 22], "600 K": [0.028, 0.27, 2.5, 19], "900 K": [0.022, 0.21, 2.1, 16]}, "conductivity_over_relaxation_time_by_axis_1e18_per_ohm_m_s": {"a": {"300 K": [0.064, 0.61, 4.8, 32], "600 K": [0.044, 0.44, 4.0, 29], "900 K": [0.034, 0.34, 3.2, 25]}, "b": {"300 K": [0.029, 0.28, 2.3, 15], "600 K": [0.021, 0.21, 1.9, 13], "900 K": [0.016, 0.16, 1.5, 11]}, "c": {"300 K": [0.019, 0.19, 1.8, 19], "600 K": [0.018, 0.18, 1.7, 16], "900 K": [0.015, 0.15, 1.5, 13]}}, "undoped_seebeck_coefficient_microvolt_per_K": {"900 K": -414}, "undoped_seebeck_coefficient_with_scattering_by_density_of_states_microvolt_per_K": {"900 K": -743}, "undoped_seebeck_coefficient_by_axis_microvolt_per_K": {"a": {"900 K": -492}, "b": {"900 K": -142}, "c": {"900 K": -416}}, "undoped_conductivity_over_relaxation_time_1e18_per_ohm_m_s": {"900 K": 0.00033}, "undoped_conductivity_over_relaxation_time_by_axis_1e18_per_ohm_m_s": {"a": {"900 K": 0.00059}, "b": {"900 K": 0.00017}, "c": {"900 K": 0.00023}}, "undoped_carriers_of_each_sign_per_cm3": {"900 K": 4300000000000000.0}, "fermi_level_below_the_valence_band_top_eV": {"300 K": [-0.07, -0.01, 0.08, 0.24], "600 K": [-0.22, -0.1, 0.03, 0.22], "900 K": [-0.41, -0.23, -0.04, 0.19]}, "conductivity_mass_in_electron_masses": {"300 K": [0.76, 0.78, 0.95, 1.3], "600 K": [1.0, 1.0, 1.1, 1.5], "900 K": [1.3, 1.3, 1.4, 1.7]}, "seebeck_mass_in_electron_masses": {"300 K": [0.79, 0.81, 1.1, 2.0], "600 K": [1.2, 1.2, 1.4, 1.8], "900 K": [1.5, 1.5, 1.5, 1.7]}, "highest_power_factor_over_relaxation_time_1e10_W_per_m_K2_s": {"300 K": 8.7, "600 K": 21, "900 K": 29}, "doping_at_that_power_factor_per_cm3": {"300 K": 6e+20, "600 K": 5e+20, "900 K": 6e+20}, "seebeck_coefficient_at_that_power_factor_microvolt_per_K": {"300 K": 80, "600 K": 134, "900 K": 164}, "with_a_coefficient_of_at_least_100_microvolt_per_K": {"highest_power_factor_over_relaxation_time_1e10_W_per_m_K2_s": {"300 K": 7.2}, "doping_at_that_power_factor_per_cm3": {"300 K": 3e+20}, "seebeck_coefficient_at_that_power_factor_microvolt_per_K": {"300 K": 100}}, "gap_of_these_bands_eV": 1.56}, "structure": {"cell": {"a": 4.539, "b": 17.186, "c": 7.99}, "sites": [["Ba", "4a", 0, 0.0417, 0], ["Ba", "4a", 0, 0.2008, 0.3191], ["Mg", "4a", 0, 0.4087, 0.1383], ["As", "4a", 0, 0.1686, 0.7116], ["P", "4a", 0, 0.4466, 0.8044]], "relaxed_in": "r²SCAN+rVV10", "starting_structure": "a calculated one, made by putting other elements into a structure from the Materials Project or the Crystallography Open Database and relaxing it with the learned potential PET-OMat"}, "ground_state": {"method": "r²SCAN+rVV10", "program": "dft", "energy_above_hull_meV_per_atom": 9, "magnetic_order": "none"}, "notes_on_the_results": {"notes": ["The bands are r²SCAN's, corrected by a fit to HSE06's own levels at 42 k-points. Near the edges the fit misses a point that is left out of it by about 6 meV, on average.", "The bands have a gap of 1.56 eV, against a gap of 1.27 eV in r²SCAN with spin–orbit coupling.", "Within 0.3 eV of their top, the valence bands have maxima at Γ (one valley), at Γ (one valley, 0.12 eV lower) and at Γ (one valley, 0.20 eV lower).", "The sums count the calculated bands' states within 1.2 eV of the band edges, with BoltzTraP2's limit on the Fermi function's argument (fd._FD_XMAX) set to 60. For the second set, our script finds the mean squared velocity at each energy in bins of 0.005 meV, on up to eight randomly shifted k-meshes.", "BoltzTraP2 interpolated the bands from 351 k-points that symmetry leaves distinct, and misses further points near the edges by about 1 meV. The crystal's lattice planes lie up to 8.6 Å apart, so each k-point near a band edge was put on a line of 16 across the zone, at right angles to those planes. As a check, the sums were repeated with lines of half as many, and with a Fourier series that is smoother from one line to the next, each time with other random shifts. That changes the given tables of Seebeck coefficients and conductivities by 1% or less, with a coefficient's size taken as at least 86 μV/K and at most 500.", "The undoped values hang on the gap, and the coefficient above all on the assumption that electrons and holes have the same relaxation time. At 900 K they hold only for a perfect crystal, since a real one's defects can outnumber so few carriers. At 300 and 600 K so few carriers cross the gap that they aren't given.", "The highest power factor is sought among the dopings of 10¹⁷ to 10²¹ per cm³ that give the coefficient the carriers' own sign, and leave the Fermi level within 0.5 eV of the gap. At 300 K its coefficient is under 100 μV/K in size, so the carriers' own conduction of heat would leave a poor thermoelectric."]}, "run_times": {"this_property": ["r²SCAN single point, 2 runs (10 atoms): 9 s (45 k-points) and 19 s (144 k-points) on 4 vCPUs (AMD EPYC).", "r²SCAN single point with band energies, 2 runs (10 atoms, 45 k-points): 15 s (bands at 18 k-points) and 23 s (bands at 62 k-points) on 4 vCPUs (AMD EPYC).", "r²SCAN+SOC single point with band energies, 6 runs (10 atoms, 45 k-points): from 23 s (bands at 12 k-points) to 71 s (bands at 85 k-points) on 16 vCPUs (Intel Xeon), summing to 4.0 min.", "Gaussian-process model of a hybrid's correction to the bands, 3 runs: 2 to 4 s each on 4 vCPUs (AMD EPYC), summing to 8 s.", "HSE06+SOC single point with band energies, 3 runs (10 atoms, 36 k-points, light settings): from 3.3 min (bands at 9 k-points) to 4.7 min (bands at 12 k-points) on 32 vCPUs (Intel Xeon), summing to 12 min.", "r²SCAN+SOC single point with band energies, 2 runs (10 atoms, 45 k-points, bands at 94 k-points): 1.9 min each on 16 vCPUs (Intel Xeon).", "BoltzTraP2, band interpolation and Boltzmann transport, 3 runs (10 atoms, 24 bands): from 15 s (243 irreducible k-points) to 17 s (351 irreducible k-points) on 4 vCPUs (AMD EPYC), summing to 48 s.", "BoltzTraP2, band interpolation and search for valleys (10 atoms, 24 bands, 169 irreducible k-points): 3 s on 4 vCPUs (AMD EPYC).", "Together these used 8.4 vCPU-hours."]}}